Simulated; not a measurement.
{"formula": "SeO2", "space_group": "Cc", "property": "relaxed structure and formation energy", "method": {"name": "r²SCAN+rVV10", "program": "dft", "known_error": "On crystals of molecules or chains in our tests, it missed measured formation enthalpies by 0.07 eV per atom and volumes by 3% on average. Its competing phases and elements may have used any of our builds. Put on one zero, their energies agreed within 0.13 meV per atom in nine of ten, but about one magnetic run in fifty ended in another state."}, "notes": ["The hull is built from a list of measured and predicted phases of these elements, in the same method. Most of those were relaxed by a learned potential and then loosely by DFT, which in a few left the potential's cell as it was.", "A label such as Se1 counts that element's sites, in the structure's order.", "The formation energy is relative to trigonal Se and O₂ molecules.", "The gap in r²SCAN+rVV10 is typically 20 to 30% too narrow, by our tests."], "caution": "Some of these results are doubtful; see the notes after them.", "values": {"formation_energy_eV_per_atom": -0.694, "energy_above_hull_meV_per_atom": 59, "cohesive_energy_eV_per_atom": 3.49, "band_gap_eV": 3.42, "gap_is_direct": false, "least_direct_gap_eV": 3.68, "density_g_per_cm3": 3.97, "volume_Å3_per_atom": 15.46, "magnetic_order": "none", "dimensions_of_bonding": 1, "is_polar": true, "nearest_neighbours_Å": {"Se–O": 1.61}, "neighbours": {"Se1": "3 O (1 at 1.61, 1 at 1.81 and 1 at 1.89 Å) [SeO₃ trigonal pyramid]", "Se2": "3 O (1 at 1.62, 1 at 1.77 and 1 at 1.84 Å) [SeO₃ trigonal pyramid]", "O1": "2 Se at 1.77 and 1.89 Å (126° apart)", "O2": "2 Se at 1.81 and 1.84 Å (121° apart)", "O3": "1 Se at 1.62 Å", "O4": "1 Se at 1.61 Å"}, "lowest_mixture_of_other_formulas": [{"formula": "Se4O9", "space_group": "R-3", "share_of_atoms": 0.963, "formation_energy_eV_per_atom": -0.577, "structure_is_by_analogy": true}, {"formula": "Se", "share_of_atoms": 0.037}], "energy_above_that_mixture_meV_per_atom": -138}, "measured": ["Measured on SeO2 (selenolite, P42/mbc): density 4.16 g/cm³ (calculated from X-ray cell).", "Measured on SeO2 (downeyite, P42/mbc): density 4.161 g/cm³ (X-ray).", "Measured on SeO2 (P42/mbc): formation enthalpy -230 kJ/mol (298 K).", "Measured on SeO2 (P42/mbc): formation enthalpy -0.8142 eV/atom (298 K).", "Measured on SeO2 (P42/mbc): formation enthalpy -56.36 kcal/mol (291 K).", "Measured on SeO2 (P42/mbc): volume 14.65 Å³/atom (173 K, diffraction)."], "structure": {"cell": {"a": 7.86, "b": 13.473, "c": 4.002, "beta": 118.87}, "sites": [["Se", "4a", 0, 0.143, 0], ["Se", "4a", 0.0481, 0.3786, 0.2075], ["O", "4a", -0.0029, 0.255, 0.2801], ["O", "4a", 0.2513, 0.346, 0.1241], ["O", "4a", 0.3918, 0.0973, 0.2674], ["O", "4a", 0.4857, 0.4327, 0.7954]], "relaxed_in": "r²SCAN+rVV10", "before_relaxation": {"source": "a calculated one from the Alexandria database", "space_group": "Cc", "cell": {"a": 8.234, "b": 14.388, "c": 4.376, "beta": 120.57}, "sites": [["Se", "4a", 0, 0.1311, 0], ["Se", "4a", 0.0504, 0.3604, 0.2048], ["O", "4a", 0.0269, 0.239, 0.2753], ["O", "4a", 0.255, 0.35, 0.1377], ["O", "4a", 0.3888, 0.1158, 0.2925], ["O", "4a", 0.4813, 0.4377, 0.7766]]}}, "notes_on_the_results": {"notes": ["DFT reaches this structure both by itself and after a learned potential has taken the relaxation's first steps. No distortion of lower symmetry was looked for, except any that an order of spins or orbitals brings, so the crystal may be unstable against one.", "In a separate calculation of its elastic constants at 0 K, a strain lowered the structure's energy, so it came out mechanically unstable. These values are for it undistorted.", "Through its 3 O, each Se shares corners with 2 Se (Se–O–Se 121 to 126°).", "The strongest bonds, judged by their lengths, form chains, and the shortest contact between those is O–O at 2.70 Å.", "The crystal lies 59 meV per atom above another structure of this formula, a measured one (COD 9008418) in space group P4_2/mbc. That structure has a formation energy of −0.753 eV per atom and 14.5 Å³ per atom, and is listed with 24 atoms in its primitive cell. On its own mesh of k-points, that structure's gap is 4.0 eV in r²SCAN+rVV10.", "No moments survive from a start with parallel spins.", "The band gap is indirect, from a point near k = (0.22, 0, −0.37) to a point near k = (0, 0.4, 0). The least direct gap lies at Γ. Here k is in the reciprocal axes of the conventional cell."]}, "run_times": {"relaxation_and_ground_state": ["The learned potential PET-MAD, first guess at the structure, which DFT may not use (12 atoms): 16 s on 4 vCPUs (AMD EPYC).", "r²SCAN+rVV10 single point, 2 runs (12 atoms, 54 k-points, spin-polarised): 16 s each on 4 vCPUs (AMD EPYC).", "r²SCAN+rVV10 relaxation, 3 runs (12 atoms): from 10 s (45 k-points, 8 steps) to 13 s (54 k-points, 12 steps) on 16 vCPUs, summing to 34 s.", "r²SCAN+rVV10 relaxation (12 atoms, 24 k-points, 9 steps): 20 s on 4 vCPUs (Intel Xeon).", "r²SCAN+rVV10 single point with band energies (12 atoms, 54 k-points, bands at 122 k-points): 11 s on 16 vCPUs (AMD EPYC).", "r²SCAN+rVV10 single point with band energies, 2 runs (12 atoms, 54 k-points): 13 s (bands at 15 k-points) and 17 s (bands at 31 k-points) on 4 vCPUs (AMD EPYC).", "Together these used 19 vCPU-minutes."]}}